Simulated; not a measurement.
{"formula": "SrNi2AsP", "space_group": "I4mm", "property": "optical response and colour of a metal", "method": {"name": "r²SCAN", "program": "dft", "known_error": "In our tests on 21 metals, its reflectance near 633 nm missed the measured one by 4 percentage points in the median, but by 19 to 28 in copper, TiN and AuAl₂, and in an earlier test by 38 in VN."}, "notes": ["The spectrum is that of independent particles, without local fields or spin–orbit coupling. The free electrons' damping isn't calculated, but taken as 0.1 eV. The transitions between bands are smeared by 0.1 eV, and their lifetimes, which would smooth peaks and dips, are left out.", "A reflectance is a flat surface's at normal incidence, and the colour is that of its mirror reflection in daylight. They and ε are means over polarisations. The film is free-standing and has that mean ε, and the sunlight is AM1.5G. The sphere is far smaller than the wavelength, and a value for a range is a mean over photon energy.", "The lowest plasmon is taken as the first energy at which ε₁ rises through zero with an ε₂ under 2, or under 5 if that zero is sharp. The strongest peak of energy loss can lie far higher. Over 8 eV ε₁ often grazes zero, so the plasmon can be many eV wide, and another zero could have counted. Its energy hasn't been tested against measurement."], "values": {"unscreened_plasma_energy_of_free_electrons_eV": 4.66, "least_unscreened_plasma_energy_over_polarisations_eV": 3.02, "polarisation_of_plasmon_and_onset": "across c", "lowest_plasmon_eV": 15.99, "interband_onset_eV": null, "reflectance_percent": {"450 nm": 30, "550 nm": 40, "633 nm": 50, "650 nm": 52}, "permittivity_at_633_nm": {"ε1": -1.5, "ε2": 6.2}, "interband_ε2": {"0.5 eV": 53, "0.75 eV": 38, "1 eV": 20, "1.25 eV": 12, "1.5 eV": 9.3, "2 eV": 6.1, "3 eV": 5.3, "5 eV": 6.8}, "plasmonic_quality_−ε1/ε2_at_633_nm": 0.25, "colour_CIELAB": {"L*": 70, "a*": 6, "b*": 14, "C*": 15}, "sunlight_absorbed_by_an_opaque_piece_percent": 42, "daylight_through_a_10_nm_film_percent": 51, "width_of_hyperbolic_range_eV": 0.0, "absorption_of_a_small_sphere_in_water_um2_per_um3": {"400 to 700 nm": 29, "700 to 1350 nm": 9.3}, "mean_interband_ε2_from_800_to_2500_nm": 24}, "structure": {"cell": {"a": 3.969, "c": 11.128}, "sites": [["Sr", "2a", 0, 0, 0], ["Ni", "4b", 0, 0.5, 0.241], ["As", "2a", 0, 0, 0.3531], ["P", "2a", 0, 0, 0.6506]], "relaxed_in": "r²SCAN", "starting_structure": "a calculated one from the Open Quantum Materials Database"}, "ground_state": {"method": "r²SCAN", "program": "dft", "energy_above_hull_meV_per_atom": 62, "magnetic_order": "none"}, "notes_on_the_results": {"notes": ["The free electrons' plasma energy is 4.66 eV (5.3 across c and 3.0 along c). The plasmon is given for light polarised across c, where the crystal conducts best. That polarisation's ε₁ first rises through zero at 1.92 eV, but with an ε₂ of 7.9 that is too damped to count as a plasmon. The lowest zero that is sharp, or has little loss, is the plasmon at 15.99 eV.", "Up to 8 eV, the mean ε₂ of the transitions between bands has local peaks of 7.2 at 2.5 eV and 8.3 at 4.3 eV. For light polarised across c, the ε₂ of the transitions between bands is already over 1 at 0.3 eV, the lowest energy that is looked at, so no onset is given. A clear window, in which it stays under 1 just above the plasmon, is looked for only where the plasmon lies under 5 eV.", "At 633 nm, by axis, ε is 0.42 + 8.1i across c and −5.5 + 2.4i along c. Depending on the polarisation, it reflects 38% across c and 75% along c, a contrast of 38 points by the unrounded values.", "Between 0.5 and 5 eV, a small sphere of it in water absorbs with its most prominent peak at 2.08 eV, where its cross-section for each volume is 47 μm² per μm³ and ε is −3.4 + 2.2i for the polarisation that absorbs most. The sphere's plasmon needs ε₁ near −3.5 and a small ε₂.", "From 1.93 eV to 2.42 eV, ε₁ is negative for one polarisation and positive for another, and that is the widest of several such stretches. But to count as hyperbolic it has to be larger in size than ε₂ in both, and no such range is 0.05 eV wide. Within that stretch it comes nearest at 2.08 eV, where ε is 1.1 + 9.1i across c and −3.4 + 2.2i along c."]}, "run_times": {"this_property": ["r²SCAN single point with independent-particle optics (5 atoms, 800 k-points, 400-point k-mesh for the optics, 77 bands, k·p interpolation between the k-points): 63 s on 4 vCPUs (AMD EPYC)."]}}